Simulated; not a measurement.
{"title": "HCl breaking the last Si–O back bond of (*O)SiF₃, on α-quartz SiO₂(0001) with 9.7 geminal silanols per nm² (after 1 HF)", "sort": "cleavage of the last back bond", "process": "chemical etching, by neutral molecules or atoms in a vacuum, with no ions, light or solvent", "equation": "(*O)SiF₃ + HCl(g) → *OH + SiClF₃(g)", "notation": "A star marks an atom that is bound to the rest of the solid, a dot a dangling bond, and (g) one molecule or atom in the gas.", "surface": "α-quartz SiO₂(0001) with 9.7 geminal silanols per nm². On the reacting Si atom, F and F took the place of OH and OH. The surface had already been through (*O)₂SiF₂ + HF(g) → (*O)SiF₃ + *OH. Each earlier step gave the lowest such product that a search found, whatever its barrier.", "molecules": ["HCl, hydrogen chloride"], "series": [{"series": "A molecule breaks one of a surface atom's bonds (the proton's relay: none; the surface: α-quartz SiO₂(0001) with 9.7 geminal silanols per nm²; the site: 1; the bond: to *O (a back bond); the atom's end groups: F₃; the atom's bonds to the solid: 1; the earlier steps: 1 × HF)", "what_changes": "the etchant", "here": "HCl"}, {"series": "A molecule breaks one of a surface atom's bonds (the etchant: HCl; the surface: α-quartz SiO₂(0001) with 9.7 geminal silanols per nm²; the site: 1; the bond: to *O (a back bond); the atom's end groups: F₃; the atom's bonds to the solid: 1; the earlier steps: 1 × HF)", "what_changes": "the proton's relay", "here": "none"}, {"series": "A molecule breaks one of a surface atom's bonds (the etchant: HCl; the proton's relay: none; the atom's end groups: F₃; the atom's bonds to the solid: 1; the earlier steps: 1 × HF; the kind of bond: one to the solid)", "what_changes": "the surface and its site", "here": "α-quartz SiO₂(0001) with 9.7 geminal silanols per nm²; site 1; (*O)SiF₃; bond to *O (a back bond)"}, {"series": "A molecule breaks one of a surface atom's bonds (the etchant: HCl; the proton's relay: none; the surface: α-quartz SiO₂(0001) with 9.7 geminal silanols per nm²; the site: 1; the atom's end groups at first: F₂; the kind of bond: one to the solid; the earlier steps' gas: HF)", "what_changes": "the number of earlier steps on that atom", "here": "1, (*O)SiF₃, bond to *O (a back bond)"}], "method": {"slab": "The slab was cut from the bulk crystal, with five planes of Si. Its lowest layers are held at the bulk's places, and their cut bonds are capped with OH. Its top was annealed with the learned potential PET-MAD-S 1.6, and r²SCAN+rVV10 then chose among several forms. For this record DFT relaxed all but the 56 held atoms of the slab's 147 (Si₃₅H₂₇O₈₂F₃), in a periodic cell of 12.88 by 12.88 Å at 120° (1.44 nm²) that is 25 Å high.", "dft": "Plane-wave PAW DFT, with a cutoff of 570 eV (around which the plane waves fade out), the Γ point alone, Gaussian smearing of 0.01 eV and a dipole correction. Each gas is one molecule in a box, at the same cutoff. Structures were converged on r²SCAN+rVV10's own forces, to 0.03 eV/Å unless a doubt says otherwise, by our optimiser, in which a learned potential only chooses the next point. Each energy is then a single point with a search for lower electronic states, magnetic ones included. The values in HSE06-D3(BJ), rev-vdW-DF2, RPBE and ωB97M-V are such single points on r²SCAN+rVV10's structures, and not those methods' own minima or saddles. RPBE has no dispersion term, so can put a state that dispersion binds, as it does a large adsorbed molecule, far too high.", "search": "Paths were searched with the potential PET-MAD (PET-MAD-S 1.6, learned from r²SCAN without spin), with D3(BJ) added. From 1 choice of reacting atoms it relaxed 160 poses with the bonds half made, tried to climb from 10 of them to saddles, and drove the bonds from 16 other starts, and found 20 paths, repeats included. 6 of the lowest paths were then tried in DFT. The record gives one that runs downhill from the gas if there is one, and otherwise the lowest, preferring those without side reactions. Each saddle has a negative curvature in DFT, and was followed down on both sides. A lower path, or another reaction altogether, may exist. Any barrier between the gas and the path's start wasn't searched for in DFT. Beside those counts, a second search from 25 new starts, with another learned potential, offered DFT no further path. The lowest product was also sought by a second search, from new starts. DFT also relaxed an adsorbed form that was built from a like step's. That gave the adsorbed complex.", "clusters": "A value “on a cluster” is the slab's in ωB97M-V, plus the named method's less ωB97M-V's on H8ClF3O2Si3, which is cut from each structure around the reacting atoms, with H on its 6 cut bonds. A gas is its own cluster. Those runs are the DFT code's, all-electron and scalar-relativistic, with the functionals in x2c-TZVPPall with added diffuse functions, and with no counterpoise correction. CCSD(T) is on restricted Hartree–Fock orbitals, with a frozen core and frozen natural orbitals, in x2c-TZVPPall, and MP2 adds the step to x2c-QZVPPall with diffuse functions, without extrapolating. Whatever the cluster leaves out, such as most of a molecule's binding by dispersion, stays the hybrid's. As a test of the cut, the change from r²SCAN+rVV10 to ωB97M-V in the barrier differs by 0.05 eV between cluster and slab, or 3% of that value.", "zero_point_terms": "They are harmonic, from the vibrations of 8 atoms at and around the reacting bonds, with all the others held.", "warnings": "The optimiser's points go through the program's interface for dynamics, which can warn of a trajectory's energy whenever the search jumps to an unrelated structure. A real change of electronic state at a given structure shows against its single point, and is then listed as a doubt."}, "known_errors": ["Where 17 saddles from the same search were set against experiments, mostly for small molecules on silicon and metals, r²SCAN+rVV10's energy from the gas was off by 0.38 eV on average (70% of their mean size), and too low in 16. Against seven measured activation energies of eliminations from silanes, halodisilanes and germanes in the gas, r²SCAN+rVV10 with zero-point terms was off by 0.18 eV on average (8%), and missed our mark on the changes between like reactions (0.28 eV off, or about 100% of their mean size). On those molecules ωB97M-V (7%) and CCSD(T) (5%) met our marks. The highest step of one atom's removal didn't predict the measured activation energies of eight whole etches of Si and SiO₂, and missed our mark. Three of those, all by halogens or their atoms, had a stage for which no path to a stable product was found, and the other five were off by 0.8 eV on average (about 80%).", "In a random 44 steps with a whole barrier, a harder search from another seed moved that by a mean 0.04 eV (3%), and lowered no highest saddle by over 0.05 eV, but in two it found only a barrier 0.3 or 0.5 eV (5 or 48%) higher. Of eight with a partial or stray path, it lowered one by 1.05 eV (75% of those barriers' mean). Of 11 with no barrier, it gave a saddle in one. ", "Energies are electronic ones, extrapolated to no smearing, with no zero-point, thermal or entropy terms and no spin–orbit coupling. They hold for this slab and coverage, and the slab's size wasn't varied for this case.", "A surface that earlier steps prepared may not be in its lowest form. "], "reacting_bonds": {"mechanism_searched": "The reacting Si atom gains Cl, and the O atom from which it parts gains H.", "site_and_mechanism": "directly", "bonds_to_form": ["Si85–Cl148", "O78–H149"], "bonds_to_break": ["Cl148–H149", "Si85–O78"]}, "outcome": "One saddle was found on the path.", "values": [{"quantity": "barrier", "definition": "The energy of the saddle less that of the adsorbed complex. The path itself starts 0.33 eV above the latter, and no barrier between those two was calculated.", "eV": {"r²SCAN+rVV10": 1.83, "CCSD(T) on a cluster": 2.0, "HSE06-D3(BJ)": 1.88, "rev-vdW-DF2": 1.82, "RPBE": 2.02, "ωB97M-V": 1.86}, "agreement": "The slab's 4 methods with dispersion span 0.06 eV, or 3% of r²SCAN+rVV10's value.", "zero_point_term_to_add_eV": {"r²SCAN+rVV10": 0.04}}, {"quantity": "saddle's energy from the gas", "definition": "The energy of the saddle less that of the reactants apart. It's negative where the saddle lies below the gas's level.", "eV": {"r²SCAN+rVV10": 1.29, "CCSD(T) on a cluster": 1.5, "HSE06-D3(BJ)": 1.38, "rev-vdW-DF2": 1.34, "RPBE": 1.81, "ωB97M-V": 1.38}, "agreement": "The slab's 4 methods with dispersion agree on the sign, and span 0.09 eV, or 7% of r²SCAN+rVV10's value. RPBE, without dispersion, has the same sign as r²SCAN+rVV10.", "zero_point_term_to_add_eV": {"r²SCAN+rVV10": 0.1}}, {"quantity": "reverse barrier", "definition": "The energy of the saddle less that of the path's end.", "eV": {"r²SCAN+rVV10": 1.42, "CCSD(T) on a cluster": 1.54, "HSE06-D3(BJ)": 1.53, "rev-vdW-DF2": 1.55, "RPBE": 2.14, "ωB97M-V": 1.45}, "agreement": "The slab's 4 methods with dispersion span 0.13 eV, or 9% of r²SCAN+rVV10's value.", "zero_point_term_to_add_eV": {"r²SCAN+rVV10": -0.03}}, {"quantity": "adsorption energy", "definition": "The energy of the adsorbed complex less that of the reactants apart. It's negative where the gas binds, before it reacts. Only places near the reacting sites were searched.", "eV": {"r²SCAN+rVV10": -0.53, "CCSD(T) on a cluster": -0.49, "HSE06-D3(BJ)": -0.5, "rev-vdW-DF2": -0.48, "RPBE": -0.22, "ωB97M-V": -0.48}, "agreement": "The slab's 4 methods with dispersion agree on the sign, and span 0.05 eV, or 9% of r²SCAN+rVV10's value. RPBE, without dispersion, has the same sign as r²SCAN+rVV10.", "zero_point_term_to_add_eV": {"r²SCAN+rVV10": 0.06}}, {"quantity": "reaction energy", "definition": "The energy of the products apart less that of the reactants apart. It's negative where the step releases energy. The surface after was relaxed from this path's end, and may not be in its lowest form.", "eV": {"r²SCAN+rVV10": 0.34, "CCSD(T) on a cluster": 0.38, "HSE06-D3(BJ)": 0.25, "rev-vdW-DF2": 0.14, "RPBE": -0.62, "ωB97M-V": 0.37}, "agreement": "The slab's 4 methods with dispersion agree on the sign, and span 0.23 eV, or 68% of r²SCAN+rVV10's value. RPBE, without dispersion, has the opposite sign to r²SCAN+rVV10.", "zero_point_term_to_add_eV": {"r²SCAN+rVV10": 0.11}}, {"quantity": "reaction energy before anything leaves", "definition": "The energy of the path's end less that of the reactants apart.", "eV": {"r²SCAN+rVV10": -0.13, "CCSD(T) on a cluster": -0.04, "HSE06-D3(BJ)": -0.15, "rev-vdW-DF2": -0.21, "RPBE": -0.33, "ωB97M-V": -0.07}, "agreement": "The slab's 4 methods with dispersion agree on the sign, and span 0.14 eV, or 108% of r²SCAN+rVV10's value. RPBE, without dispersion, has the same sign as r²SCAN+rVV10.", "zero_point_term_to_add_eV": {"r²SCAN+rVV10": 0.13}}, {"quantity": "desorption energy of what leaves", "definition": "The energy of the products apart less that of the path's end. It includes the surface's relaxation afterwards, and no barrier to it was searched for.", "eV": {"r²SCAN+rVV10": 0.47, "CCSD(T) on a cluster": 0.42, "HSE06-D3(BJ)": 0.4, "rev-vdW-DF2": 0.34, "RPBE": -0.28, "ωB97M-V": 0.44}, "agreement": "The slab's 4 methods with dispersion agree on the sign, and span 0.13 eV, or 28% of r²SCAN+rVV10's value. RPBE, without dispersion, has the opposite sign to r²SCAN+rVV10.", "zero_point_term_to_add_eV": {"r²SCAN+rVV10": -0.02}}], "rate_constants": {"about": "log₁₀ of rates in s⁻¹ over one saddle at one site, by harmonic transition-state theory. Each takes its method's energies, and r²SCAN+rVV10's quantum vibrations of the atoms that the zero-point terms cover, with those under 50 cm⁻¹ raised to that. The spread is that of the methods with dispersion. It isn't the whole error, since tunnelling, other paths, anharmonic motion and the other atoms' entropy are left out. None is given where a barrier is too low for the theory, or from a molecule that the method binds by under 3kT. They haven't been checked against measurements, and aren't rates of growth or etching.", "tables": [{"of": "From the gas over the saddle. It's for a free site and an ideal gas at 1 Torr, and holds while adsorbed molecules mostly desorb again. None is given where they would mostly fill the site.", "rates": [{"celsius": 25, "log10_per_second": {"r²SCAN+rVV10": -21.3, "CCSD(T) on a cluster": -24.8, "HSE06-D3(BJ)": -22.7, "rev-vdW-DF2": -22.1, "RPBE": -30.0, "ωB97M-V": -22.8}, "spread_in_decades": 3.5}, {"celsius": 250, "log10_per_second": {"r²SCAN+rVV10": -11.3, "CCSD(T) on a cluster": -13.3, "HSE06-D3(BJ)": -12.1, "rev-vdW-DF2": -11.7, "RPBE": -16.2, "ωB97M-V": -12.1}, "spread_in_decades": 2.0}, {"celsius": 600, "log10_per_second": {"r²SCAN+rVV10": -5.9, "CCSD(T) on a cluster": -7.1, "HSE06-D3(BJ)": -6.4, "rev-vdW-DF2": -6.1, "RPBE": -8.8, "ωB97M-V": -6.4}, "spread_in_decades": 1.2}]}, {"of": "From the adsorbed complex over the saddle. The molecule can desorb instead, so this doesn't rank gases by how readily they react.", "rates": [{"celsius": 25, "log10_per_second": {"r²SCAN+rVV10": -20.0, "CCSD(T) on a cluster": -22.8, "HSE06-D3(BJ)": -20.9, "rev-vdW-DF2": -19.8, "RPBE": -23.3, "ωB97M-V": -20.5}, "spread_in_decades": 3.0}, {"celsius": 250, "log10_per_second": {"r²SCAN+rVV10": -6.4, "CCSD(T) on a cluster": -8.0, "HSE06-D3(BJ)": -6.9, "rev-vdW-DF2": -6.3, "RPBE": -8.3, "ωB97M-V": -6.7}, "spread_in_decades": 1.7}, {"celsius": 600, "log10_per_second": {"r²SCAN+rVV10": 0.8, "CCSD(T) on a cluster": -0.2, "HSE06-D3(BJ)": 0.5, "rev-vdW-DF2": 0.8, "RPBE": null, "ωB97M-V": 0.6}, "spread_in_decades": 1.0}]}, {"of": "Backwards from the path's end over the saddle. The molecule can desorb instead, so this doesn't rank gases by how readily they react.", "rates": [{"celsius": 25, "log10_per_second": {"r²SCAN+rVV10": -12.2, "CCSD(T) on a cluster": -14.3, "HSE06-D3(BJ)": -14.1, "rev-vdW-DF2": -14.3, "RPBE": null, "ωB97M-V": -12.7}, "spread_in_decades": 2.1}, {"celsius": 250, "log10_per_second": {"r²SCAN+rVV10": -2.1, "CCSD(T) on a cluster": -3.3, "HSE06-D3(BJ)": -3.2, "rev-vdW-DF2": -3.4, "RPBE": null, "ωB97M-V": -2.4}, "spread_in_decades": 1.3}, {"celsius": 600, "log10_per_second": {"r²SCAN+rVV10": 3.2, "CCSD(T) on a cluster": 2.5, "HSE06-D3(BJ)": 2.6, "rev-vdW-DF2": 2.5, "RPBE": null, "ωB97M-V": 3.0}, "spread_in_decades": 0.7}]}]}, "notes": ["A separate search over sites and conformers found no product of this equation alone that lies more than 0.05 eV below this path's."], "states": {"about": "All of these are r²SCAN+rVV10's, unless a key names another method. An atom's number is its place in the cell, and a bonded neighbour is any atom within about 1.3 times the sum of the covalent radii, which at a saddle can be a mere contact. Energies count from the surface before the step, with any arriving gas far away. An imaginary wavenumber is from DFT's curvature along a direction that the optimiser's model gave, so its size is a lower limit. Stiff vibrations are the harmonic ones above 1300 cm⁻¹, of the atoms around the reacting bonds alone. A slab's gap and edges are those of the whole thin slab at its k-points, surface states and underside included, so they aren't the material's own. Where a molecule has no bound empty level, its LUMO is a state of its box. The dipole is the whole cell's, and is positive where its positive end is on top.", "in_order": [{"state": "the surface before the step", "is": "a minimum", "lengths_Å": {"Si85–O78": 1.58}, "bonded_neighbours_Å": {"O78": "Si85 1.58, Si66 1.62", "Si85": "F145 1.56, F146 1.58, F144 1.59, O78 1.58"}, "bader_charges_e": {"O78": -1.68, "Si85": 3.39}, "gap_eV": {"r²SCAN+rVV10": 6.28, "HSE06-D3(BJ)": 7.47}, "band_edges_from_the_vacuum_eV": {"r²SCAN+rVV10": {"highest_filled": -8.2, "lowest_empty": -1.92}, "HSE06-D3(BJ)": {"highest_filled": -9.13, "lowest_empty": -1.66}}, "dipole_e_Å": -0.07, "angles_deg": {"Si85–O78–Si66": 162}}, {"state": "the arriving gas", "is": "a molecule of HCl", "lengths_Å": {"Cl148–H149": 1.28}, "stiff_vibrations_per_cm": [2973], "bonded_neighbours_Å": {"Cl148": "H149 1.28", "H149": "Cl148 1.28"}, "bader_charges_e": {"Cl148": -0.29, "H149": 0.29}, "homo_lumo_gap_eV": {"r²SCAN+rVV10": 7.77, "HSE06-D3(BJ)": 8.29}}, {"state": "the adsorbed complex", "is": "a minimum off the path, the lowest that was found with the gas whole, which may lie at another site", "energy_eV": -0.53, "lengths_Å": {"Cl148–H149": 1.32, "H149–O125": 1.77, "Cl148–H127": 2.39}, "stiff_vibrations_per_cm": [2462], "bonded_neighbours_Å": {"O125": "H131 0.97, Si91 1.63", "H127": "O121 0.97", "Cl148": "H149 1.32", "H149": "Cl148 1.32"}, "bader_charges_e": {"O125": -1.46, "H127": 0.63, "Cl148": -0.41, "H149": 0.41, "sum over the atoms from the gas": -0.01}, "gap_eV": {"r²SCAN+rVV10": 6.41, "HSE06-D3(BJ)": 7.48}, "dipole_e_Å": -0.1}, {"state": "the path's start", "is": "a minimum", "energy_eV": -0.2, "lengths_Å": {"Si85–Cl148": 4.08, "O78–H149": 3.47, "Cl148–H149": 1.29, "Si85–O78": 1.6}, "other_bonds_since_the_reactants": "O77–Si85 formed"}, {"state": "the saddle", "is": "a saddle", "energy_eV": 1.29, "lengths_Å": {"Si85–Cl148": 2.51, "O78–H149": 1.02, "Cl148–H149": 1.91, "Si85–O78": 1.76}, "angles_deg": {"H149–Cl148–Si85": 55, "O78–Si85–Cl148": 76, "Cl148–H149–O78": 130, "Si85–O78–H149": 96}, "imaginary_wavenumber_per_cm": 148, "stiff_vibrations_per_cm": [1308, 2818], "bonded_neighbours_Å": {"O78": "H149 1.02, Si66 1.75, Si85 1.76", "Si85": "F146 1.56, F145 1.58, F144 1.59, O78 1.76, Cl148 2.51", "Cl148": "Si85 2.51", "H149": "O78 1.02"}, "bader_charges_e": {"O78": -1.55, "Si85": 3.34, "Cl148": -0.71, "H149": 0.63}, "gap_eV": {"r²SCAN+rVV10": 6.1, "HSE06-D3(BJ)": 7.12}, "dipole_e_Å": -0.15}, {"state": "the path's end", "is": "a minimum", "energy_eV": -0.13, "lengths_Å": {"Si85–Cl148": 2.0, "O78–H149": 0.98, "Cl148–H149": 4.55, "Si85–O78": 3.59}, "stiff_vibrations_per_cm": [3523], "bonded_neighbours_Å": {"O78": "H149 0.98, Si66 1.63", "Si85": "F144 1.56, F145 1.56, F146 1.58, Cl148 2.00", "Cl148": "Si85 2.00", "H149": "O78 0.98"}, "bader_charges_e": {"O78": -1.48, "Si85": 3.32, "Cl148": -0.76, "H149": 0.65}, "gap_eV": {"r²SCAN+rVV10": 6.31, "HSE06-D3(BJ)": 7.49}, "dipole_e_Å": 0.06}, {"state": "the surface after the step", "is": "a minimum", "lengths_Å": {"O78–H149": 0.98}, "stiff_vibrations_per_cm": [3462], "bonded_neighbours_Å": {"O78": "H149 0.98, Si66 1.63", "H149": "O78 0.98"}, "bader_charges_e": {"O78": -1.49, "H149": 0.65}, "gap_eV": {"r²SCAN+rVV10": 6.25, "HSE06-D3(BJ)": 7.43}, "band_edges_from_the_vacuum_eV": {"r²SCAN+rVV10": {"highest_filled": -8.13, "lowest_empty": -1.87}, "HSE06-D3(BJ)": {"highest_filled": -9.06, "lowest_empty": -1.63}}, "dipole_e_Å": -0.02}, {"state": "the leaving gas", "is": "a molecule of SiClF₃", "lengths_Å": {"Si85–Cl148": 2.0}, "bonded_neighbours_Å": {"Si85": "F145 1.56, F146 1.56, F144 1.56, Cl148 2.00", "Cl148": "Si85 2.00"}, "bader_charges_e": {"Si85": 3.32, "Cl148": -0.77}, "homo_lumo_gap_eV": {"r²SCAN+rVV10": 8.66, "HSE06-D3(BJ)": 9.2}}]}, "structures": {"about": "Positions in Å of the reacting groups and the atoms that hold them, with the vacuum along +z. The minima and saddles are r²SCAN+rVV10's. The slab is periodic in its plane, so two bonded atoms may be printed a cell apart.", "the path's start": "Si66 4.14 0.94 12.50; O77 1.24 -0.82 13.17; O78 3.70 -0.10 13.65; Si85 2.74 -0.92 14.62; F144 3.78 -1.10 15.89; F145 2.61 -2.47 14.33; F146 1.65 -0.14 15.47; Cl148 3.87 1.50 17.71; H149 3.80 0.37 17.08", "the saddle": "Si66 4.18 1.01 12.55; O77 1.23 -0.68 12.95; O78 3.72 0.25 14.06; Si85 3.18 -1.01 15.16; F144 4.10 -1.80 16.20; F145 3.16 -2.14 14.05; F146 1.71 -0.84 15.65; Cl148 3.77 0.91 16.67; H149 3.74 1.00 14.76", "the path's end": "Si66 4.18 0.93 12.49; O77 1.32 -0.85 13.07; O78 3.87 -0.11 13.71; Si85 1.99 -1.51 16.43; F144 0.74 -2.39 16.69; F145 2.87 -2.14 15.29; F146 1.51 -0.09 15.93; Cl148 3.08 -1.28 18.08; H149 3.04 -0.61 13.58"}, "run_times": ["r²SCAN+rVV10 relaxation, with the learned potential PET-MAD choosing the steps, 16 runs (144 to 149 atoms): 31 to 134 s each on 16 vCPUs (AMD EPYC, AMD EPYC 9755, Intel Xeon).", "r²SCAN+rVV10 single point, with a search for lower electronic states, 19 runs (144 to 149 atoms): 40 to 157 s each on 16 vCPUs (AMD EPYC, AMD EPYC 9755, Intel Xeon).", "search for the lowest product with the learned potential PET-MAD and D3(BJ), 2 runs (147 to 149 atoms): 470 to 1,020 s each on 16 vCPUs (AMD EPYC).", "r²SCAN+rVV10 relaxation of a molecule in the DFT code, with the learned potential PET-MAD choosing the steps, 4 runs (2 to 5 atoms): 11 to 39 s each on 8 vCPUs (AMD EPYC, Intel Xeon).", "r²SCAN+rVV10 single point of a molecule in the DFT code, with a search for lower electronic states, 4 runs (2 to 5 atoms): 14 to 52 s each on 8 vCPUs (AMD EPYC, Intel Xeon).", "relaxations with the learned potential PET-MAD and D3(BJ) (147 atoms): 568 s on 8 vCPUs (Intel Xeon).", "search for the step's paths with the learned potential PET-MAD and D3(BJ) (149 atoms): 3,748 s on 16 vCPUs (AMD EPYC).", "starts for a second search with the learned potential PET-MAD and D3(BJ) (149 atoms): 709 s on 8 vCPUs (AMD EPYC).", "searches for saddles and their ends with a learned potential, and not DFT (149 atoms): 37 s on one shared H100.", "r²SCAN+rVV10 search for saddles and their ends in the DFT code, with the learned potential PET-MAD choosing the steps (149 atoms): 1,470 s on 16 vCPUs (AMD EPYC).", "first guesses at the step's saddles with the learned potential PET-MAD and D3(BJ) (149 atoms): 359 s on 16 vCPUs (Intel Xeon).", "relaxations with a learned potential, and not DFT (144 atoms): 57 s on one shared H100.", "checks of the proposed structures with the learned potential PET-MAD and D3(BJ) (149 atoms): 50 s on 8 vCPUs (AMD EPYC).", "rev-vdW-DF2 single point of a molecule in the DFT code, with a search for lower electronic states, 2 runs (2 to 5 atoms): 11 to 32 s each on 8 vCPUs (AMD EPYC, Intel Xeon).", "RPBE single point of a molecule in the DFT code, with a search for lower electronic states, 2 runs (2 to 5 atoms): 6 to 18 s each on 8 vCPUs (AMD EPYC, Intel Xeon).", "HSE06-D3(BJ) single point of a molecule in the DFT code, with a search for lower electronic states, 2 runs (2 to 5 atoms): 11 to 42 s each on 8 vCPUs (AMD EPYC, Intel Xeon).", "ωB97M-V single point of a molecule in the DFT code, with a search for lower electronic states, 2 runs (2 to 5 atoms): 27 to 90 s each on 8 vCPUs (AMD EPYC, Intel Xeon).", "rev-vdW-DF2 single point, with a search for lower electronic states (147 atoms): 35 s on 16 vCPUs (AMD EPYC).", "RPBE single point, with a search for lower electronic states (147 atoms): 37 s on 16 vCPUs (AMD EPYC).", "HSE06-D3(BJ) single point, with a search for lower electronic states (147 atoms): 20 s on one H200.", "ωB97M-V single point, with a search for lower electronic states (147 atoms): 25 s on one H200.", "rev-vdW-DF2 single points on 4 structures in the DFT code, with a search for lower electronic states (149 atoms): 320 s on 16 vCPUs (AMD EPYC 9755).", "RPBE single points on 4 structures in the DFT code, with a search for lower electronic states (149 atoms): 196 s on 16 vCPUs (AMD EPYC 9755).", "HSE06-D3(BJ) single points on 4 structures in the DFT code, with a search for lower electronic states (149 atoms): 54 s on one H100.", "ωB97M-V single points on 4 structures in the DFT code, with a search for lower electronic states (149 atoms): 104 s on one H100.", "r²SCAN+rVV10 force constants by finite differences in the DFT code, 5 runs (144 to 149 atoms): 152 to 905 s each on 16 vCPUs (AMD EPYC, AMD EPYC 9755, Intel Xeon).", "r²SCAN+rVV10 force constants by finite differences in the DFT code, 2 runs (2 to 5 atoms): 23 to 194 s each on 8 vCPUs (AMD EPYC, Intel Xeon).", "single points of a molecule or a capped cluster in HSE06-D3(BJ), ωB97M-V, r²SCAN+rVV10, in a triple-zeta basis, in the DFT code, 7 runs (2 to 17 atoms): 3 to 21 s each on 8 vCPUs (AMD EPYC, AMD EPYC 9755, Intel Xeon).", "CCSD(T) of a molecule or a capped cluster in a triple-zeta basis, with MP2 in a quadruple-zeta one, in the DFT code, 4 runs (15 to 17 atoms): 39 to 161 s each on 16 vCPUs (AMD EPYC, AMD EPYC 9755, Intel Xeon).", "CCSD(T) of a molecule or a capped cluster in a triple-zeta basis, with MP2 in a quadruple-zeta one, in the DFT code, 3 runs (2 to 12 atoms): 3 to 54 s each on 8 vCPUs (AMD EPYC, Intel Xeon)."]}